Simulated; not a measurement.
{"formula": "CuAl0.75Ga0.25S2", "space_group": "I-42d", "property": "random alloy", "of": {"alloy": "CuAl1-xGaxS2", "x": 0.25}, "method": {"name": "r²SCAN on a special quasirandom cell of 128 atoms, at 0 K and without the entropy of mixing; the gap is HSE06's without spin–orbit coupling, self-consistent on one k-point, plus what a dense mesh adds in the end members, and with degenerate band edges averaged", "program": "The DFT code, and icet 4.0 for the arrangement", "known_error": "In our tests on 14 alloys of tetrahedral semiconductors, the gap (with spin–orbit coupling, where that was calculated) was on average 0.2 eV narrower than the measured one (mostly at low temperature); outside the nitrides the bowing was on average 0.1 eV off, and usually too small; and six alloys' interaction parameters lay on average 0.03 eV from those fitted to phase diagrams, usually above."}, "notes": ["The distances are means over each shared site's 4 nearest atoms.", "The formation energy is relative to fcc Cu, fcc Al, α-Ga and orthorhombic S₈.", "Coordinates of k are in the reciprocal axes of the conventional cell."], "structure": {"cell": {"a": 5.301, "c": 10.485}, "sites": [["Cu", "4a", 0, 0, 0], [{"Al": 0.75, "Ga": 0.25}, "4b", 0, 0, 0.5], ["S", "8d", 0.2551, 0.25, 0.125]], "relaxed_in": "r²SCAN", "starting_structure": "one between the relaxed CuAlS2 and CuGaS2, both begun in the structure of CuAlS2, which is a measured one from the Crystallography Open Database"}, "values": {"band_gap_eV": 2.8, "band_gap_with_spin_orbit_eV": 2.79, "gap_type": "direct", "valence_top_at": "Γ", "conduction_bottom_at": "Γ", "gaps_to_the_conduction_edge_at_other_points_eV": {"zone-boundary point k = (0, 0, 1)": 3.27}, "bowing_at_this_x_eV": 0.56, "end_members_gaps_in_this_structure_eV": {"CuAlS2": 3.16, "CuGaS2": 2.15}, "mixing_energy_meV_per_atom": 0.5, "interaction_parameter_eV_per_shared_site": 0.011, "formation_energy_eV_per_atom": -0.906, "density_g_per_cm3": 3.73, "volume_Å3_per_atom": 18.41, "volume_above_vegards_law_percent": 0.0, "mean_nearest_neighbour_distances_Å": {"Al–S": 2.27, "Ga–S": 2.29}}, "ground_state": {"method": "r²SCAN", "program": "dft", "energy_above_hull_meV_per_atom": 1}, "notes_on_the_results": {"notes": ["The structure is the supercell's average, in CuAlS2's symmetry, and the atoms lie up to 0.03 Å from its sites. A learned potential took the relaxation's first steps, and DFT finished it."]}, "run_times": {"this_property": ["r²SCAN single point, 6 runs (8 atoms): from 7 s to 13 s (both of those: 128 k-points) on 4 vCPUs (AMD EPYC), summing to 59 s.", "r²SCAN relaxation, 2 runs (8 atoms, 75 k-points, 4 steps): 9 to 10 s each on 4 vCPUs (AMD EPYC).", "r²SCAN relaxation (128 atoms, 2×2×2 k-mesh, 3 steps): 2.0 min on 16 vCPUs (AMD EPYC).", "r²SCAN single point with band energies, 6 runs (8 atoms): from 6 s (75 k-points, bands at 11 k-points) to 14 s (75 k-points, bands at 61 k-points) on 4 vCPUs (AMD EPYC), summing to 53 s.", "r²SCAN single point with band energies (128 atoms, 1 k-point, bands at 2 k-points): 34 s on 16 vCPUs (AMD EPYC).", "The learned potential PET-MAD, first guess at the structure, which DFT may not use (8 atoms): 11 s on 4 vCPUs (Intel Xeon).", "The learned potential PET-MAD, relaxations of the shaken end members, with the choice of their supercell (128 atoms): 52 s on 4 vCPUs (Intel Xeon).", "HSE06 single point with band energies, 4 runs (8 atoms, bands at 2 k-points): from 13 s (75 k-points) to 32 s (5×5×5 k-mesh) on 16 vCPUs (AMD EPYC), summing to 90 s.", "icet and the learned potential PET-MAD, search for a special quasirandom structure, and its relaxation to start DFT from (128 atoms): 40 s on 4 vCPUs (Intel Xeon).", "r²SCAN+SOC single point with band energies, 2 runs (8 atoms, 16 k-points, bands at 2 k-points): 15 to 19 s each on 4 vCPUs (AMD EPYC).", "HSE06 single point with unfolded bands (128 atoms, 1 k-point, bands at 2 k-points): 24 min on 32 vCPUs (AMD EPYC).", "Together these used 14 vCPU-hours.", "Its runs, timed or not, include those on its pure end members."]}}